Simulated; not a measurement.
{"formula": "VS2", "space_group": "P-3m1", "property": "magnetic moments under pressure", "method": {"name": "r²SCAN+rVV10, from cells of slightly less and more volume with the shape and atoms relaxed, at 0 K", "program": "dft", "known_error": "In our tests of r²SCAN on three strongly magnetic metals, the net moment's fall with pressure was within 12% of the measured one in two of them, but three times too small in YFe₂, and in 29 crystals whose d ln m/d ln V was 1 or more, another meta-GGA found no magnetic order in half, and typically differed by a factor of two in the rest."}, "notes": ["Its molecules, chains or layers are only weakly bound to one another, so the modulus, and any slope per GPa, is rough.", "The remaining notes are on the crystal's structure and ground state.", "A real form can lie above another if it is made at high pressure or temperature. DFT can also misrank two forms, as r²SCAN puts rutile above anatase, and hcp Co above bcc.", "r²SCAN+rVV10 can give a metal moments that are too large, or that the real one lacks, and can choose the wrong order."], "caution": "The crystal's structure or ground state is in some doubt; see the notes after the results.", "values": {"log_moment_slope_with_log_volume": 0.63, "hydrostatic_bulk_modulus_GPa": 35.4}, "structure": {"cell": {"a": 3.257, "c": 5.746}, "sites": [["V", "1a", 0, 0, 0], ["S", "2d", "1/3", "2/3", 0.2472]], "relaxed_in": "r²SCAN+rVV10", "starting_structure": "a calculated one from the Materials Project"}, "ground_state": {"method": "r²SCAN+rVV10", "program": "dft", "energy_above_hull_meV_per_atom": 27, "magnetic_order": "ferromagnetic", "kind_of_order_is_decided_in_this_method": false}, "notes_on_the_results": {"notes": ["With 2% less and more volume (steps of 0.02 in ln V), and the shape and atoms relaxed, in the same magnetic order, the pressure changes by +0.78 and −0.64 GPa, which is a bulk modulus of 35.4 GPa. Each 1% of volume changes a by 0.13% and c by 0.75%.", "The integral of the spin density's size, which is 0.52 μB per atom, changes by −1.39% when squeezed and by +1.12% when stretched, so d ln m/d ln V is 0.63. The net moment changes by −0.005 and +0.002 μB per formula unit.", "The remaining notes are on the crystal's structure and ground state.", "Another structure of this formula, one from the Materials Project in space group P6_3/mmc, lies 13 meV per atom below the crystal.", "The magnetic order is undecided, since the lowest states are too close to rank with confidence.", "The V ions lie on a symmetry axis and, by a rough count from the net moment, may have their d level partly filled, and no run started from a Jahn–Teller distortion that alternates from ion to ion. So r²SCAN+rVV10 could have missed a gap that needs such a distortion, or an order of the orbitals or charges.", "The ground state's bands, in r²SCAN+rVV10, touch or overlap only slightly, and that functional can close a real gap."]}, "run_times": {"this_property": ["r²SCAN+rVV10 relaxation in a fixed cell, 7 runs (3 atoms, 4,356 k-points, spin-polarised): from 9 s (1 step) to 48 s (2 steps) on 16 vCPUs, summing to 3.1 min."]}}